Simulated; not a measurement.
{"formula": "NiTi(PO4)2", "space_group": "R3", "property": "dielectric response", "method": {"name": "r²SCAN+U (U = 2.4 eV on Ni and 1.4 eV on Ti) finite displacements for the vibrations and the Born charges, by forces and Berry phases, and HSE06 perturbation theory for the electronic permittivity, at 0 K, in its magnetic order", "program": "dft", "known_error": "In our tests of this method on magnetic insulators in which HSE06 gave a value, most of them with a U, the electronic permittivity was typically 5% from the measured one (12 crystals, whose mean errors reached 10%), and the static one typically 7% (15, many measured at room temperature, whose mean errors reached 21%)."}, "notes": ["Perturbation theory here doesn't take r²SCAN with spin, so the electronic permittivity is HSE06's, on the same structure.", "The indices and the reflectance, at normal incidence, hold well below the gap and above the vibrations, and the polarisability is by Clausius and Mossotti's relation. A single permittivity is a mean over directions, and the single index and the reflectance follow from the mean electronic permittivity. The principal indices are listed lowest first, and the birefringence is their spread.", "Tensors have x along a and y in the plane of a and b, and a Born tensor is that of the atom at its site's listed position, with a row for each direction of the field. An element's sites are numbered in the structure's order.", "The listed frequencies are harmonic, at Γ and transverse, with each degenerate set given once. Stability away from Γ wasn't calculated.", "The static permittivity is for a cell that keeps its shape, so it leaves out any part from a piezoelectric strain.", "The remaining notes are on the crystal's structure and ground state.", "In our tests on oxides of divalent Mn or Ni, the gap in r²SCAN with a U was mostly too narrow, by up to 1.8 eV.", "r²SCAN+U can choose the wrong magnetic order, or give one to a crystal that really has none."], "structure": {"cell": {"a": 8.543, "c": 20.365}, "sites": [["Ni", "3a", 0, 0, 0], ["Ni", "3a", 0, 0, 0.1381], ["Ni", "3a", 0, 0, 0.4992], ["Ti", "3a", 0, 0, 0.3527], ["Ti", "3a", 0, 0, 0.6427], ["Ti", "3a", 0, 0, 0.8556], ["P", "9b", 0.0379, 0.6681, 0.4149], ["P", "9b", 0.0387, 0.3714, 0.9121], ["O", "9b", 0.0062, 0.1923, 0.3073], ["O", "9b", 0.0044, 0.8109, 0.8096], ["O", "9b", 0.0196, 0.1822, 0.9234], ["O", "9b", 0.0177, 0.8373, 0.4236], ["O", "9b", 0.1303, 0.4626, 0.8504], ["O", "9b", 0.1592, 0.6924, 0.3556], ["O", "9b", 0.1659, 0.6895, 0.7357], ["O", "9b", 0.1641, 0.4907, 0.2425]], "relaxed_in": "r²SCAN+U (U = 2.4 eV on Ni and 1.4 eV on Ti)", "starting_structure": "a calculated one from the Materials Project"}, "values": {"static_permittivity": 10.3, "electronic_permittivity": 3.33, "ionic_permittivity": 6.96, "refractive_index": 1.82, "principal_refractive_indices": [1.821, 1.821, 1.833], "birefringence": 0.012, "reflectance_below_the_gap": 0.085, "electronic_polarisability_Å3_per_formula_unit": 14.9, "static_permittivity_tensor": [[10.6, 0, 0], [0, 10.6, 0], [0, 0, 9.77]], "electronic_permittivity_tensor": [[3.32, 0, 0], [0, 3.32, 0], [0, 0, 3.36]], "born_charges_e": [{"site": "Ni1", "mean": 2.42, "tensor": [[2.21, 0.14, 0], [-0.14, 2.21, 0], [0, 0, 2.83]]}, {"site": "Ni2", "mean": 2.36, "tensor": [[2.31, 0.11, 0], [-0.11, 2.31, 0], [0, 0, 2.45]]}, {"site": "Ni3", "mean": 2.36, "tensor": [[1.95, -0.16, 0], [0.16, 1.95, 0], [0, 0, 3.18]]}, {"site": "Ti1", "mean": 5.52, "tensor": [[5.68, -0.31, 0], [0.31, 5.68, 0], [0, 0, 5.21]]}, {"site": "Ti2", "mean": 5.43, "tensor": [[5.39, -0.2, 0], [0.2, 5.39, 0], [0, 0, 5.51]]}, {"site": "Ti3", "mean": 5.49, "tensor": [[5.38, 0.18, 0], [-0.18, 5.38, 0], [0, 0, 5.72]]}, {"site": "P1", "mean": 4.51, "tensor": [[5.26, -0.16, 0.06], [-0.32, 4.17, 0.28], [0.31, -0.41, 4.11]]}, {"site": "P2", "mean": 4.21, "tensor": [[4.62, 0.18, 0.64], [0.03, 4.72, 0.69], [-0.47, 0.86, 3.3]]}, {"site": "O1", "mean": -2.22, "tensor": [[-1.62, 1.09, -0.99], [0.96, -2.87, 1.67], [-0.84, 1.29, -2.16]]}, {"site": "O2", "mean": -2.2, "tensor": [[-1.46, 0.8, 0.72], [0.94, -2.63, -1.39], [0.8, -1.5, -2.51]]}, {"site": "O3", "mean": -2.18, "tensor": [[-1.5, 0.93, 0.07], [1.02, -3.27, -0.39], [0.34, -0.68, -1.78]]}, {"site": "O4", "mean": -2.2, "tensor": [[-2.13, 1.47, -0.2], [1.12, -2.56, 0.18], [-0.29, 0.39, -1.89]]}, {"site": "O5", "mean": -1.59, "tensor": [[-1.32, -0.33, 0.27], [-0.2, -1.69, 0.42], [0.35, 0.42, -1.76]]}, {"site": "O6", "mean": -2.15, "tensor": [[-3.13, 0.15, 1.52], [0.13, -1.02, -0.06], [1.51, 0.04, -2.31]]}, {"site": "O7", "mean": -1.88, "tensor": [[-2.98, 0.16, 0.26], [0.44, -1.14, 0.01], [0.06, -0.05, -1.5]]}, {"site": "O8", "mean": -2.16, "tensor": [[-1.47, -1.0, -0.22], [-0.99, -3.22, -0.31], [-0.33, -0.49, -1.79]]}], "infrared_active_frequencies_cm-1": [100, 103, 108, 128, 142, 146, 150, 160, 171, 174, 180, 193, 204, 208, 219, 221, 232, 245, 251, 265, 267, 268, 277, 282, 288, 291, 310, 317, 344, 344, 363, 373, 379, 388, 394, 436, 445, 448, 451, 465, 465, 479, 528, 536, 546, 549, 552, 558, 568, 582, 637, 661, 675, 697, 901, 922, 945, 960, 965, 998, 1000, 1020, 1047, 1061, 1086, 1148, 1154, 1165, 1228, 1274], "permittivity_that_each_adds": [0.03, 0.01, 0.0, 0.01, 0.12, 0.08, 0.0, 0.03, 0.28, 0.06, 0.02, 0.02, 0.05, 0.05, 0.47, 0.01, 0.06, 0.17, 0.0, 0.0, 0.11, 0.0, 0.0, 0.1, 0.28, 0.06, 0.0, 0.44, 0.69, 0.55, 0.19, 1.02, 0.31, 0.17, 0.18, 0.01, 0.05, 0.0, 0.01, 0.01, 0.02, 0.0, 0.02, 0.0, 0.01, 0.0, 0.0, 0.01, 0.01, 0.02, 0.1, 0.01, 0.0, 0.0, 0.28, 0.21, 0.14, 0.11, 0.04, 0.02, 0.0, 0.0, 0.09, 0.01, 0.09, 0.0, 0.06, 0.01, 0.02, 0.03], "other_optical_frequencies_cm-1": [], "highest_polar_longitudinal_frequency_cm-1": 1304}, "ground_state": {"method": "r²SCAN+U", "program": "dft", "energy_above_hull_meV_per_atom": 23, "magnetic_order": "antiferromagnetic"}, "notes_on_the_results": {"notes": ["Of the 6.96 that the ions add to the mean permittivity, 1.02 comes from the vibration at 373 cm⁻¹ (kinetic energy 66% O and 31% Ti) and 0.69 from that at 344 cm⁻¹ (52% O, 31% Ti and 14% Ni). The lowest vibration that adds 0.1 or more is at 142 cm⁻¹ (79% Ni and 13% O), and adds 0.12. The polar vibrations' mean frequency, weighted by what each adds and taken over inverse squares, is 300 cm⁻¹. That leaves out those under 142 cm⁻¹, which together add only 0.05.", "The lowest optical vibration's kinetic energy is 84% O and 11% P, and the highest one's 64% O and 36% P.", "For comparison, the crystal was relaxed again and calculated wholly in PBEsol, with a U of 6.2 eV on Ni. Its volume there is 0.1% larger. Its gap on the k-mesh is then 2.56 eV. That gives a mean electronic permittivity of 3.84 and a static one of 11.4, with the lowest vibration at 99 cm⁻¹. That relaxation, and any run in PBEsol with phonons or Berry phases, count in this record's times, but not in its values."]}, "run_times": {"this_property": ["r²SCAN+U finite-difference Γ-point phonons with their ground state (72 atoms, 25 k-points, spin-polarised): 4.0 h on 16 vCPUs (Intel Xeon).", "r²SCAN+U single point with Berry-phase polarisation, 73 runs (72 atoms, 4×4×4 k-mesh, spin-polarised): 1.8 to 13 min each on 16 vCPUs, summing to 6.8 h.", "HSE06 single point (72 atoms, 2×2×2 k-mesh, spin-polarised): 3.8 min on 16 vCPUs (Intel Xeon).", "HSE06 DFPT permittivity and Born charges with their ground state (72 atoms, 2×2×2 k-mesh, further k-points of its own for the field's response, spin-polarised): 16 min on 32 vCPUs (Intel Xeon).", "PBEsol+U single point, 2 runs (72 atoms, spin-polarised): 12 s (16 k-points) and 44 s (49 k-points) on 16 vCPUs.", "PBEsol+U relaxation (72 atoms, 16 k-points, spin-polarised, 8 steps): 35 s on 16 vCPUs (Intel Xeon).", "PBEsol+U single point with band energies, 2 runs (72 atoms, 49 k-points, spin-polarised): 50 s (bands at 7 k-points) and 62 s (bands at 24 k-points) on 16 vCPUs.", "PBEsol+U DFPT Γ-point phonons, permittivity and Born charges with their ground state (72 atoms, 25 k-points, further k-points of its own for the field's response, spin-polarised): 26 min on 16 vCPUs (Intel Xeon).", "Together these used 190 vCPU-hours."]}}